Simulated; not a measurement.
{"formula": "AgCuCdSiSe4", "space_group": "I-4", "property": "point defect", "of": {"defect": "Al on Si's site"}, "method": {"name": "DD-RSH-CAM supercell at one k-point, with the atoms held where r²SCAN left them after a search in PBEsol, and corrected for its size", "program": "VASP 6.6.1, with our DFT code for the band gap and the permittivities, and pydefect 0.10.1 for the correction", "known_error": "Four deep acceptors' levels were 0.4 to 1.2 eV deeper than measured."}, "notes": ["Charges from +1 to −1 were calculated, in a supercell of 48 atoms whose images lie 10.8 Å apart. There, at one mean-value k-point, away from Γ, VASP relaxed eight defect structures with PBEsol, and then, with r²SCAN, the best at each charge that the defect held. A relaxation stops, often at its first step in the second functional, once it is predicted to gain under 4 meV more in the first or 8 meV in the second, and that gain is counted. One that runs out of steps may have up to 50 meV left. The size correction (after Kumagai and Oba) uses a static permittivity of 10.1 to 11.6 by axis.", "Only the nearest neighbours are listed, so longer bonds may be left out.", "The remaining notes are on the crystal's structure and ground state.", "r²SCAN puts Cu's and Ag's filled d levels too high, so such a compound's gap is typically 0.6 to 1.1 eV too narrow, and can close."], "values": {"host_band_gap_eV": 1.86, "stable_charges": [0, -1], "transition_levels": [{"charges": "0/-1", "above_valence_band_eV": 0.69, "below_conduction_band_eV": 1.16}]}, "structure": {"cell": {"a": 5.832, "c": 11.269}, "sites": [["Ag", "2a", 0, 0, 0], ["Cu", "2b", 0, 0, 0.5], ["Cd", "2c", 0, 0.5, 0.25], ["Si", "2d", 0, 0.5, 0.75], ["Se", "8g", 0.2054, 0.2622, 0.6265]], "relaxed_in": "r²SCAN", "starting_structure": "a calculated one from the Open Quantum Materials Database"}, "ground_state": {"method": "r²SCAN", "program": "our DFT code", "energy_above_hull_meV_per_atom": 12, "magnetic_order": "none"}, "notes_on_the_results": {"notes": ["VASP then ran DD-RSH-CAM on two of the defect's structures and on the perfect cell, with the atoms held. Those are the states that were stable in r²SCAN or might become so, and the hybrid hasn't tested any other charge. The valence-band top is the perfect cell's highest level, moved by r²SCAN's step from its k-point to the true top, and the gap of 1.9 eV is DD-RSH-CAM's by our DFT code. DD-RSH-CAM's share of exact exchange falls from 100% at short range to 12% at long range, which is the inverse of the crystal's electronic permittivity, and is half way between at 0.4 Å. In our tests DD-RSH-CAM gives Cu₂O its measured gap, but makes those of CuCl, CuBr and CuI 0.5 to 0.8 eV too wide.", "As the Fermi level rises through the gap, the defect's charge goes from 0 to −1. (0/−1) lies 0.69 eV above the valence-band top and 1.16 eV below the conduction-band bottom. No positive state was found to be stable in the gap.", "Counting from the valence-band top, the study from r²SCAN's energies, in HSE06's gap of 1.4 eV, has (0/−1) at 0.12 eV. That puts (0/−1) 1.25 eV below HSE06's conduction-band bottom.", "At a charge of −1, it has 4 Se at 2.38 Å, where Si had 4 Se at 2.30 Å. At a charge of 0, with one unpaired electron and 88% of the atoms' spin on one Cu, it has 4 Se at 2.39 Å, where Si had 4 Se at 2.30 Å."]}, "run_times": {"this_property": ["Our DFT code, r²SCAN DFPT permittivity and Born charges with their ground state (8 atoms, 200 k-points, further k-points of its own for the field's response): 57 s on 16 vCPUs (AMD EPYC).", "Our DFT code, RPA@r²SCAN dielectric matrix at one q-point with its ground state (8 atoms, 4 k-points, 799 empty bands, 150 eV screening cutoff): 18 s on 16 vCPUs (AMD EPYC).", "Our DFT code, DD-RSH-CAM single point (8 atoms, 75 k-points): 52 s on 16 vCPUs (AMD EPYC).", "Our DFT code, DD-RSH-CAM's screened stand-in single point with band energies (8 atoms, 75 k-points, bands at 1 k-point): 70 s on 16 vCPUs (AMD EPYC).", "Our DFT code, r²SCAN single point (8 atoms, 4×4×4 k-mesh): 8 s on 4 vCPUs (AMD EPYC).", "Our DFT code, HSE06 single point with band energies (8 atoms, 75 k-points, bands at 1 k-point): 58 s on 16 vCPUs (AMD EPYC).", "Our DFT code, r²SCAN single point with band energies (8 atoms, 5×5×5 k-mesh, bands at 4 k-points): 15 s on 4 vCPUs (AMD EPYC).", "Our DFT code, r²SCAN DFPT Γ-point phonons, permittivity and Born charges with their ground state (8 atoms, 200 k-points, further k-points of its own for the field's response): 75 s on 16 vCPUs (AMD EPYC).", "pydefect, finite-size charge corrections, 8 runs: 2 to 3 s each on 4 vCPUs (AMD EPYC), summing to 20 s.", "Its runs, timed or not, include those on the perfect crystal, and the semilocal search for the defect's structures."]}}